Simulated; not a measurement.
{"material": "amorphous Zr₄₄Ge₃₇Hf₁₉ oxide", "family": "optical oxide films and glasses", "design": {"base": "Zr", "second": "Hf", "second_percent": 19, "third": "Ge", "third_percent": 37, "fourth": null, "fourth_percent": 0}, "nominal_atomic_percent": {"Ge": 12.33, "Hf": 6.33, "O": 66.67, "Zr": 14.67}, "method": "One cell of this glass, which learned potentials quenched from the melt and DFT then relaxed. One cell's values scatter about the glass's. Springs kept the hot anions from pairing. So fast a quench leaves more disorder than a real glass has, and the composition may really crystallise or unmix. VASP then calculated the cells in r²SCAN+rVV10 at one k-point, without spin. A cell counts as relaxed if no force is over 0.15 eV/Å. A learned potential proposes how the ions follow a strain or a field, and directions in which it slides are pinned. That can leave one cell's modulus a fifth too high. The moduli are Voigt's averages, an upper bound. Neighbours are counted within 1.32 times the cation's usual distance to its three nearest anions, and their means are over the cations. The mean bond length averages each kind of bond's median. The formation energy is from the elements' crystals and molecules, whose runs had their own cutoff and k-meshes, with no correction. The electrons' responses are plain r²SCAN's. The spectrum is of independent electrons on a finer mesh, with the empty bands raised by HSE06's shift. Tauc's line is fitted where α is 30,000 to 200,000 per cm, and no gap is given where it ends well below the cells' lowest transitions. The index is at 633 nm, from ε∞ in a finite field, with that spectrum's dispersion.", "check_against_measurements": {"summary": "Against measurements on dense films and bulk glasses of oxides and oxynitrides, this method's mean error, and its root-mean-square error in a change, were: density 1% low and 5% (45 cases); Young's modulus 18% low and 21% (29 cases); index 1% high and 3% (34 cases); dielectric constant κ 3% low and 37% (76 cases); Tauc gap 13% low and 23% (31 cases, and 1 with no value). Over amorphous materials of all sorts, they were 1% high and 2% for 50 bond lengths, and 1% high and 13% for 53 coordination numbers. No formation energy or thermal conductivity was compared.", "properties": {"density": {"bar": "met", "least_change_taken_as_resolved": "12%"}, "Young's modulus": {"bar": "missed, with an error in a change of 21% (23% among films), against a bar of 11% and 64% for predicting no change", "least_change_taken_as_resolved": "26%"}, "refractive index": {"bar": "missed, with an error in a change of 4.1% among films, against a bar of 3.5% and 19% for predicting no change", "least_change_taken_as_resolved": "7%"}, "dielectric constant κ": {"bar": "missed, with an error in a change of 37% (45% among films), against a bar of 15% and 90% for predicting no change", "least_change_taken_as_resolved": "57%"}, "Tauc gap": {"bar": "missed, with an error in a change of 23%, against a bar of 9% and 39% for predicting no change", "least_change_taken_as_resolved": "26%"}, "mean bond length": {"bar": "missed, with an error in a change of 2.7% among films, against a bar of 2% and 22% for predicting no change", "least_change_taken_as_resolved": "4%"}, "mean coordination number": {"bar": "missed, with an error in a change of 13% (15% among films), against a bar of 10% and 69% for predicting no change", "least_change_taken_as_resolved": "17%"}}}, "known_limit": "In the comparison with measurements, five of nine films with much La or Zr had a calculated κ of 1.6 to 1.8 times the measured one, though two of LaLuO₃ had a third too little. So a rise in κ that comes from adding either may not be real.", "atoms_in_the_cell": {"Ge": 12, "Hf": 7, "O": 66, "Zr": 14}, "density_g_per_cm3": 6.033, "youngs_modulus_gpa": 92.34, "mean_coordination": 5.758, "mean_bond_length_angstrom": 2.041, "formation_energy_ev_per_atom": -2.959, "bulk_modulus_gpa": 101.303, "shear_modulus_gpa": 34.249, "failures": [], "structure_from_the_learned_potential": {"cubic_cell_side_angstrom": 10.719, "positions_angstrom": {"Ge": [[6.759, 4.061, 10.228], [6.13, 1.214, 9.48], [10.115, 6.486, 4.404], [4.929, 0.857, 1.733], [9.003, 3.583, 6.406], [3.209, 2.231, 4.895], [3.828, 10.011, 8.223], [5.873, 9.102, 5.875], [7.406, 8.156, 8.209], [0.457, 0.29, 1.372], [0.788, 10.314, 6.907], [2.477, 2.509, 0.333]], "Hf": [[1.075, 5.794, 6.962], [0.13, 7.574, 1.528], [8.462, 0.605, 6.758], [0.472, 4.129, 1.921], [3.068, 8.71, 0.693], [10.638, 1.615, 4.35], [8.432, 9.699, 0.22]], "O": [[9.295, 7.887, 0.087], [5.434, 0.397, 0.128], [5.857, 7.346, 8.14], [1.673, 2.723, 4.294], [0.008, 7.044, 5.892], [8.413, 4.199, 9.385], [8.951, 2.333, 7.734], [3.938, 8.219, 4.075], [7.019, 8.743, 9.81], [7.787, 0.571, 9.253], [4.305, 9.125, 6.72], [3.552, 2.394, 6.646], [1.082, 2.058, 1.351], [5.363, 4.297, 0.583], [3.748, 2.219, 1.582], [7.33, 2.5, 0.291], [9.39, 10.457, 5.15], [1.432, 9.382, 5.596], [9.542, 3.309, 0.945], [3.091, 2.001, 9.546], [10.01, 10.194, 7.77], [7.384, 4.231, 6.369], [2.667, 6.001, 5.523], [8.923, 2.187, 5.322], [0.927, 0.183, 3.168], [5.078, 0.503, 8.233], [2.235, 4.362, 8.009], [4.069, 10.137, 2.256], [8.713, 7.088, 8.099], [0.671, 5.869, 3.257], [4.676, 3.08, 4.459], [5.171, 4.986, 6.153], [2.202, 10.659, 8.003], [6.959, 4.179, 3.172], [1.921, 4.197, 0.27], [0.757, 1.307, 6.33], [7.354, 9.614, 1.874], [7.087, 5.896, 10.405], [2.918, 4.599, 2.646], [7.268, 9.449, 6.976], [3.563, 6.632, 0.419], [5.177, 8.188, 1.096], [0.297, 5.832, 8.893], [1.992, 8.098, 2.505], [10.041, 3.287, 3.336], [7.36, 7.337, 3.526], [10.055, 9.539, 1.723], [1.836, 10.311, 0.574], [5.024, 5.99, 3.3], [10.325, 5.711, 0.934], [9.024, 0.927, 2.907], [3.913, 8.885, 9.544], [6.447, 9.778, 4.371], [6.107, 1.835, 2.543], [5.988, 2.942, 8.868], [0.435, 2.452, 9.324], [1.414, 7.632, 10.708], [6.647, 1.415, 6.36], [8.83, 5.403, 4.73], [9.806, 0.583, 0.18], [3.515, 0.541, 4.646], [4.317, 5.678, 8.934], [5.883, 7.356, 5.664], [2.427, 7.029, 7.907], [10.621, 4.158, 6.536], [9.862, 7.919, 3.432]], "Zr": [[2.334, 5.868, 9.706], [6.793, 5.65, 4.661], [5.71, 8.247, 2.973], [9.272, 2.275, 9.794], [5.391, 6.977, 10.174], [2.528, 9.731, 3.973], [2.909, 6.341, 3.591], [4.267, 6.529, 7.022], [1.829, 2.44, 7.954], [5.576, 3.007, 6.673], [8.663, 9.615, 3.476], [4.897, 3.939, 2.514], [8.151, 2.662, 2.343], [9.266, 6.054, 9.788]]}}, "structure_relaxed_by_dft": {"cubic_cell_side_angstrom": 10.703, "positions_angstrom": {"Ge": [[6.75, 4.064, 10.187], [6.135, 1.228, 9.496], [10.087, 6.462, 4.404], [4.933, 0.84, 1.746], [8.991, 3.596, 6.375], [3.208, 2.234, 4.868], [3.828, 10.015, 8.223], [5.859, 9.109, 5.866], [7.388, 8.148, 8.201], [0.452, 0.292, 1.379], [0.773, 10.282, 6.918], [2.475, 2.484, 0.321]], "Hf": [[1.083, 5.789, 6.942], [0.131, 7.57, 1.522], [8.443, 0.614, 6.75], [0.489, 4.122, 1.917], [3.072, 8.709, 0.691], [10.622, 1.61, 4.339], [8.414, 9.69, 0.22]], "O": [[9.273, 7.87, 0.096], [5.417, 0.374, 0.135], [5.849, 7.323, 8.135], [1.661, 2.729, 4.282], [10.678, 7.036, 5.899], [8.407, 4.198, 9.349], [8.942, 2.342, 7.713], [3.931, 8.201, 4.087], [6.999, 8.738, 9.806], [7.788, 0.573, 9.226], [4.291, 9.125, 6.715], [3.539, 2.383, 6.625], [1.081, 2.057, 1.369], [5.356, 4.316, 0.567], [3.751, 2.209, 1.581], [7.294, 2.475, 0.258], [9.376, 10.438, 5.145], [1.437, 9.35, 5.612], [9.517, 3.312, 0.933], [3.104, 1.989, 9.515], [9.971, 10.182, 7.779], [7.35, 4.214, 6.358], [2.657, 5.989, 5.507], [8.904, 2.185, 5.295], [0.93, 0.171, 3.178], [5.084, 0.518, 8.232], [2.24, 4.359, 7.984], [4.071, 10.1, 2.265], [8.7, 7.079, 8.084], [0.669, 5.845, 3.268], [4.675, 3.086, 4.429], [5.142, 4.977, 6.145], [2.192, 10.652, 8.003], [6.949, 4.184, 3.153], [1.924, 4.179, 0.261], [0.74, 1.294, 6.318], [7.337, 9.59, 1.876], [7.092, 5.895, 10.389], [2.9, 4.589, 2.628], [7.255, 9.443, 6.966], [3.536, 6.625, 0.448], [5.171, 8.156, 1.107], [0.304, 5.834, 8.869], [1.978, 8.095, 2.504], [10.022, 3.282, 3.319], [7.363, 7.312, 3.533], [10.034, 9.52, 1.721], [1.851, 10.32, 0.581], [5.012, 5.978, 3.304], [10.349, 5.702, 0.915], [9.043, 0.916, 2.882], [3.914, 8.867, 9.533], [6.446, 9.768, 4.358], [6.121, 1.819, 2.545], [5.968, 2.955, 8.84], [0.454, 2.454, 9.324], [1.405, 7.656, 10.683], [6.625, 1.395, 6.333], [8.814, 5.36, 4.753], [9.797, 0.577, 0.168], [3.517, 0.543, 4.628], [4.294, 5.674, 8.93], [5.874, 7.356, 5.656], [2.42, 7.028, 7.894], [10.629, 4.14, 6.512], [9.851, 7.896, 3.426]], "Zr": [[2.316, 5.867, 9.699], [6.769, 5.635, 4.666], [5.707, 8.23, 2.976], [9.272, 2.272, 9.768], [5.376, 6.953, 10.17], [2.523, 9.703, 3.985], [2.897, 6.336, 3.576], [4.258, 6.529, 7.008], [1.828, 2.437, 7.924], [5.567, 2.992, 6.668], [8.652, 9.592, 3.479], [4.887, 3.943, 2.497], [8.145, 2.66, 2.347], [9.26, 6.049, 9.771]]}}, "run_times": ["melt and quench on the learned potential PET-MAD-S 1.6 (with VASP's single points, to correct its pressure), 6 runs (99 to 102 atoms): 3,666 to 9,493 s each on 4 vCPUs (AMD EPYC, Intel Xeon).", "r²SCAN+rVV10 relaxation in VASP, 6 runs (99 to 102 atoms): 424 to 1,247 s each on 16 vCPUs (AMD EPYC, Intel Xeon).", "r²SCAN response to a field in VASP, 4 runs (99 to 102 atoms): 1,141 to 6,872 s each on 16 vCPUs (AMD EPYC, Intel Xeon).", "r²SCAN+rVV10 force constants in VASP, 4 runs (99 to 102 atoms): 877 to 1,560 s each on 16 vCPUs (AMD EPYC, Intel Xeon).", "r²SCAN+rVV10 elastic constants in VASP, 6 runs (99 to 102 atoms): 1,392 to 6,627 s each on 16 vCPUs (AMD EPYC, Intel Xeon).", "HSE06 levels in VASP, 4 runs (99 to 102 atoms): 247 to 586 s each on 16 vCPUs (AMD EPYC, Intel Xeon).", "r²SCAN optical spectrum in VASP, 4 runs (99 to 102 atoms): 805 to 1,052 s each on 16 vCPUs (AMD EPYC)."]}